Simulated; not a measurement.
{"formula": "Eu2P3N7", "space_group": "P-42_1m", "property": "band gap", "method": {"name": "HSE06, without phonons or spin–orbit coupling", "program": "dft", "known_error": "We have no test on trivalent europium, whose empty 4f level may set the gap, and in our tests on three chalcogenides of divalent europium, whose gaps start from 4f levels, HSE06 was 1 to 1.5 eV narrower than the measured gap."}, "notes": ["The least direct gap is taken within one spin.", "HSE06's band edges were sought on its k-mesh, at points where the ground state's bands lie at or near their edges, and where its own levels pointed to a narrower gap. So a place that symmetry doesn't fix is usually taken from those bands, and is only rough.", "HSE06 with spin–orbit coupling isn't set up here for magnets.", "Spin–orbit coupling, which is left out, splits a partly filled f shell, and may change this gap markedly.", "Coordinates of k are in the reciprocal axes of the conventional cell.", "The remaining notes are on the crystal's structure and ground state.", "r²SCAN can make the volume of a compound of divalent Eu 5% too small. It also binds trivalent Eu too weakly, by about 0.6 eV for each Eu atom beyond its usual error, in our test against measurement.", "r²SCAN can choose the wrong magnetic order in a metal."], "caution": "The crystal's structure or ground state is in some doubt; see the notes after the results.", "values": {"band_gap_eV": 1.88, "gap_type": "indirect", "valence_top_at": "A", "conduction_bottom_at": "Γ", "least_direct_gap_eV": 2.01, "least_direct_gap_at": "near k = (0.46, 0.44, 0.5)", "band_gap_with_spin_orbit_eV": null}, "structure": {"cell": {"a": 7.412, "c": 5.162}, "sites": [["Eu", "4e", 0.1628, 0.6628, 0.4895], ["P", "2a", 0, 0, 0], ["P", "4e", 0.3586, 0.8586, 0.0311], ["N", "2c", 0, 0.5, 0.8362], ["N", "4e", 0.3573, 0.8573, 0.7253], ["N", "8f", 0.083, 0.1644, 0.8199]], "relaxed_in": "r²SCAN", "starting_structure": "a guess, made by putting other elements into another crystal's structure, and relaxing or resizing it with learned potentials"}, "ground_state": {"method": "r²SCAN", "program": "dft", "energy_above_hull_meV_per_atom": 0, "band_gap_eV": 0.0, "magnetic_order": "ferromagnetic"}, "notes_on_the_results": {"notes": ["Both edges belong to the majority spin.", "The structure was relaxed as a metal's, since r²SCAN leaves it no gap.", "The remaining notes are on the crystal's structure and ground state.", "Its Eu has a moment of about 6 μB, which marks it as trivalent, or nearly so. The real trivalent ion has no moment in its ground state, since its orbital moment, which is left out here, cancels its spin. r²SCAN also puts its one empty majority-spin 4f level at or just above the Fermi level, which closes any real gap or makes it far too narrow.", "r²SCAN puts europium's filled 4f states too high, which often closes a gap, and then makes its magnetic order unreliable. In that functional the crystal's electrons nearly fill whole bands, so the real one may well be a semiconductor."]}, "run_times": {"this_property": ["HSE06 single point with band energies (24 atoms, 54 k-points, bands at 6 k-points, spin-polarised): 3.0 min on 16 vCPUs (Intel Xeon)."]}}